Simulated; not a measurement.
{"formula": "TiNb2Te4", "space_group": "C2/m", "property": "band gap", "method": {"name": "HSE06, without phonons or spin–orbit coupling", "program": "dft", "known_error": "In our tests HSE06 left no gap in two magnets that are measured to have one of about 1 eV or more."}, "notes": ["The calculation keeps the crystal's symmetry, so it could miss a gap that needs orbitals or charges to order, or atoms to pair.", "The remaining notes are on the crystal's structure and ground state.", "r²SCAN can give a metal moments that are too large, or that the real one lacks, and can choose the wrong order."], "caution": "The crystal's structure or ground state is in some doubt; see the notes after the results.", "values": {"band_gap_eV": 0.0}, "structure": {"cell": {"a": 15.021, "b": 3.722, "c": 6.815, "beta": 114.99}, "sites": [["Ti", "2a", 0, 0, 0], ["Nb", "4i", 0.2557, 0, 0.3291], ["Te", "4i", 0.1016, 0, 0.4476], ["Te", "4i", 0.3593, 0, 0.0224]], "relaxed_in": "r²SCAN", "starting_structure": "a calculated one from the Alexandria database"}, "ground_state": {"method": "r²SCAN", "program": "dft", "energy_above_hull_meV_per_atom": 5, "band_gap_eV": 0.0, "band_gap_with_spin_orbit_eV": 0.0, "magnetic_order": "ferromagnetic", "kind_of_order_is_decided_in_this_method": false}, "notes_on_the_results": {"notes": ["Neither spin has a gap at the Fermi level in HSE06.", "The remaining notes are on the crystal's structure and ground state.", "The magnetic order is undecided, since the lowest states are too close to rank with confidence."]}, "run_times": {"this_property": ["HSE06 single point with band energies, 2 runs (7 atoms, 80 k-points, bands at 11 k-points, spin-polarised): 8.2 to 12 min each on 16 vCPUs (AMD EPYC).", "PBEsol+U single point (7 atoms, 16 k-points, spin-polarised): 4 s on 4 vCPUs (Intel Xeon 6975P-C).", "PBEsol+U search for the lowest filling of the orbitals (7 atoms, 16 k-points, spin-polarised, light settings): 70 s on 4 vCPUs (Intel Xeon Platinum 8488C).", "PBEsol+U single point, 2 runs (7 atoms, 16 k-points, spin-polarised): 10 to 23 s each on 4 vCPUs.", "Together these used 5.5 vCPU-hours."]}}